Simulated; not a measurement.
{"formula": "AuTaS2", "space_group": "P6_3/mmc", "property": "electric field gradients and quadrupole couplings", "method": {"name": "r²SCAN", "program": "dft", "known_error": "These runs use's own PAW data, which differ from the ground state's."}, "notes": ["The gradients are for atoms at rest. Vzz is the tensor's principal value of largest size. A coupling is the size of eQVzz/h, for the isotope's tabulated quadrupole moment Q (Stone, IAEA, INDC(NDS)-0833, 2021).", "Spin–orbit coupling is left out, which can move the gradients at and beside Au and Ta. In our tests it moved some heavy elements' by next to nothing, and Bi's in Bi₂Se₃ by over half."], "caution": "Some of these results are doubtful; see the notes after them.", "structure": {"cell": {"a": 3.328, "c": 15.478}, "sites": [["Au", "2a", 0, 0, 0], ["Ta", "2c", "1/3", "2/3", 0.25], ["S", "4e", 0, 0, 0.1505]], "relaxed_in": "r²SCAN", "starting_structure": "a calculated one from the Alexandria database"}, "values": {"sites": {"Au": {"Vzz_1e21_V_per_m2": -38.7, "asymmetry": 0.0, "Vzz_axis": "along c (towards a neighbouring S)", "isotope": "197Au", "quadrupole_coupling_size_MHz": 512, "highest_NQR_line_MHz": 256}, "Ta": {"Vzz_1e21_V_per_m2": -12.8, "asymmetry": 0.0, "isotope": "181Ta", "quadrupole_coupling_size_MHz": 983, "highest_NQR_line_MHz": 211}, "S": {"Vzz_1e21_V_per_m2": 6.04, "asymmetry": 0.0, "isotope": "33S", "quadrupole_coupling_size_MHz": 10.1, "highest_NQR_line_MHz": 5.07}}}, "ground_state": {"method": "r²SCAN", "program": "dft", "energy_above_hull_meV_per_atom": 0, "magnetic_order": "none"}, "notes_on_the_results": {"notes": ["By Löwdin's projections in the DFT code, Au's d orbitals hold 9.69 electrons, and dxy + dx²−y² − (dxz + dyz)/2 − dz² is +0.23, with z along the axis of Vzz. These counts move charge from anions to cations, so they compare only between sites with like neighbours, and to about 0.03 electron. A positive imbalance makes Vzz more positive, but uneven p orbitals, which aren't counted, often outweigh it.", "The gradient at Au is less sure than the known error says. Those of linear gold(I) were 11 to 38% too small, and those of square-planar gold(III) up to 1.9 mm/s off, most of all where the measured one is near zero.", "At Ta and S, a coarser mesh of k-points may change the gradient by up to a quarter, or by 0.04 × 10²¹ V/m² where it is small.", "The remaining notes are on the crystal's structure and ground state.", "The ground state's bands, in r²SCAN, touch or overlap only slightly, and that functional can close a real gap."]}, "run_times": {"this_property": ["r²SCAN single point with electric field gradients (8 atoms, 3,750 k-points): 74 s on 4 vCPUs (Intel Xeon).", "r²SCAN single point with electric field gradients on a coarser k-mesh as a check (8 atoms, 1,805 k-points): 22 s on 4 vCPUs (Intel Xeon).", "r²SCAN single point (8 atoms, 900 k-points): 16 s on 4 vCPUs (AMD EPYC).", "Together these used 7.5 vCPU-minutes."]}}